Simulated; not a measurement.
{"formula": "Ca4SnSe5", "space_group": "C2/m", "property": "relaxed structure and formation energy", "method": {"name": "r²SCAN+rVV10", "program": "dft", "known_error": "On compounds with a large volume per atom in our tests, it missed measured formation enthalpies by 0.06 eV per atom and volumes by 1.7% on average. Its competing phases and elements may have used any of our builds. Put on one zero, their energies agreed within 0.13 meV per atom in nine of ten, but about one magnetic run in fifty ended in another state."}, "notes": ["A learned potential took the relaxation's first steps, and DFT finished it. No distortion of lower symmetry was looked for, except any that an order of spins or orbitals brings, so the crystal may be unstable against one.", "The values with spin–orbit coupling rest on a further run, with no atom moved. All the others leave it out.", "The hull is built from a list of measured and predicted phases of these elements, in the same method. Most of those were relaxed by a learned potential and then loosely by DFT, which in a few left the potential's cell as it was.", "A label such as Ca1 counts that element's sites, in the structure's order.", "The formation energy is relative to fcc Ca, grey Sn and trigonal Se.", "Our list of phases has no other structure of this formula, so none was compared.", "The gap in r²SCAN+rVV10 is typically 20 to 30% too narrow, by our tests."], "structure": {"cell": {"a": 13.953, "b": 4.191, "c": 10.306, "beta": 119.58}, "sites": [["Ca", "4i", 0.202, 0, 0.798], ["Ca", "4i", 0.4024, 0, 0.6022], ["Sn", "2a", 0, 0, 0], ["Se", "2c", 0, 0, 0.5], ["Se", "4i", 0.2011, 0, 0.3041], ["Se", "4i", 0.3966, 0, 0.1022]], "relaxed_in": "r²SCAN+rVV10", "before_relaxation": {"source": "a calculated one from the Alexandria database", "space_group": "C2/m", "cell": {"a": 14.085, "b": 4.23, "c": 10.404, "beta": 119.57}, "sites": [["Ca", "4i", 0.2024, 0, 0.798], ["Ca", "4i", 0.4027, 0, 0.6024], ["Sn", "2a", 0, 0, 0], ["Se", "2c", 0, 0, 0.5], ["Se", "4i", 0.2011, 0, 0.3044], ["Se", "4i", 0.3965, 0, 0.1024]]}}, "values": {"formation_energy_eV_per_atom": -1.935, "energy_above_hull_meV_per_atom": 30, "cohesive_energy_eV_per_atom": 4.52, "band_gap_eV": 2.06, "gap_is_direct": false, "least_direct_gap_eV": 2.34, "density_g_per_cm3": 4.27, "volume_Å3_per_atom": 26.2, "magnetic_order": "none", "formation_energy_with_spin_orbit_eV_per_atom": -1.931, "band_gap_with_spin_orbit_eV": 2.05, "least_direct_gap_with_spin_orbit_eV": 2.32, "dimensions_of_bonding": 3, "is_polar": false, "nearest_neighbours_Å": {"Ca–Se": 2.95, "Sn–Se": 3.0}, "neighbours": {"Ca1": "6 Se (2 at 2.95, 2 at 2.96 and 2 at 2.97 Å) [CaSe₆ octahedron]", "Ca2": "6 Se (1 at 2.95, 4 at 2.96 and 1 at 2.97 Å) [CaSe₆ octahedron]", "Sn": "6 Se (2 at 3.00 and 4 at 3.01 Å) [SnSe₆ octahedron]", "Se1": "6 Ca (4 at 2.96 and 2 at 2.97 Å)", "Se2": "5 Ca (2 at 2.95, 2 at 2.96 and 1 at 2.97 Å) and 1 Sn at 3.00 Å", "Se3": "4 Ca (1 at 2.95, 2 at 2.96 and 1 at 2.97 Å) and 2 Sn at 3.01 Å"}, "lowest_mixture_of_other_formulas": [{"formula": "CaSe", "space_group": "Fm-3m", "share_of_atoms": 0.8, "formation_energy_eV_per_atom": -2.337, "structure_is_from": "the Materials Project"}, {"formula": "SnSe", "space_group": "Pnma", "share_of_atoms": 0.2, "formation_energy_eV_per_atom": -0.478, "structure_is_from": "the Materials Project"}], "energy_above_that_mixture_meV_per_atom": 30}, "measured": ["Measured on Sn0.2Ca0.8Se (alloy, Fm-3m): band gap 2.0 eV (film)."], "notes_on_the_results": {"notes": ["Through its 6 Se, Ca1 shares edges with 9 Ca and 3 Sn, and corners with 4 Ca (Ca–Se–Ca 177 to 180°) and 2 Sn. Through its 6 Se, Ca2 shares edges with 10 Ca and 2 Sn, and corners with 5 Ca (Ca–Se–Ca 177 to 180°) and 1 Sn. Through its 6 Se, Sn shares edges with 10 Ca and 2 Sn, and corners with 6 Ca.", "The relaxed crystal is itself among the listed phases, one from Alexandria.", "No moments survive from a start with parallel spins.", "The band gap is indirect, from a point near k = (0.01, 0.09, −0.5) to the zone-boundary point k = (1, 0, 0). The least direct gap lies at the zone-boundary point k = (1, 0, 0). Here k is in the reciprocal axes of the conventional cell."]}, "run_times": {"relaxation_and_ground_state": ["The learned potential PET-MAD, first guess at the structure, which DFT may not use (10 atoms): 10 s on 4 vCPUs (AMD EPYC).", "r²SCAN+rVV10 single point, 3 runs (10 atoms): from 9 s (30 k-points) to 22 s (144 k-points) on 4 vCPUs (AMD EPYC), summing to 46 s.", "r²SCAN+rVV10 relaxation (10 atoms, 36 k-points, 5 steps): 6 s on 16 vCPUs (AMD EPYC).", "r²SCAN+rVV10 single point with band energies (10 atoms, 36 k-points, bands at 87 k-points): 9 s on 16 vCPUs (AMD EPYC).", "r²SCAN+rVV10 single point with band energies, 2 runs (10 atoms, 36 k-points): 16 s (bands at 41 k-points) and 16 s (bands at 30 k-points) on 4 vCPUs (AMD EPYC).", "r²SCAN+rVV10+SOC single point with band energies (10 atoms, 30 k-points, bands at 12 k-points): 12 s on 16 vCPUs (AMD EPYC).", "Together these used 13 vCPU-minutes."]}}